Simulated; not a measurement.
{"formula": "Fe2IrPt6", "space_group": "Fmmm", "property": "magnetocrystalline anisotropy and orbital moments", "method": {"name": "r²SCAN with spin–orbit coupling, in the projected form, by second variation, summed by tetrahedra", "program": "dft", "known_error": "On 20 ferromagnetic metals in our tests, given their measured structures and orders, it had the measured easy direction for 16 and the anisotropy constant within a factor of two for 10, but another order can reverse its sign. r²SCAN has no unique form for spins that can tilt. On 60 random magnets with small cells, in the DFT code but with smearing, older PAW data and coarser k-meshes, the spin–orbit part in its multicollinear form, which we trust less, differed from the projected form's by a median of 21%, and had the other sign for 6. In the projected form, second variation came within 10% of self-consistent runs for 56 of the 58 of those that had both."}, "notes": ["With so heavy an element, second variation can be a third off a self-consistent result.", "The anisotropy is for 0 K, and includes the dipolar energy. We haven't tested the orbital moments against measurements.", "An element's sites are numbered as they come in the structure.", "The remaining notes are on the crystal's structure and ground state.", "r²SCAN puts the magnetic metals Cr, Fe and Co too low in energy beside many of their compounds, so one that has been made can seem unstable, most of all where that element is among its competing phases.", "r²SCAN can give a metal moments that are too large, or that the real one lacks, and can choose the wrong order."], "values": {"anisotropy_constant_MJ_per_m3": 3.53, "anisotropy_energy_meV_per_magnetic_atom": 1.4, "easy_axis": "c", "hard_axis": "a", "direction_is_clear_of_the_k_point_error": true, "orbital_moments_μB": {"spins along c": {"Fe": 0.066, "Pt2": 0.057}, "spins along b": {"Fe": 0.088, "Pt2": 0.051}}}, "structure": {"cell": {"a": 3.876, "b": 11.634, "c": 11.666}, "sites": [["Fe", "8i", 0, 0, 0.342], ["Ir", "4a", 0, 0, 0], ["Pt", "8h", 0, 0.3362, 0], ["Pt", "16m", 0, 0.1572, 0.1696]], "relaxed_in": "r²SCAN", "starting_structure": "a calculated one from the Alexandria database"}, "ground_state": {"method": "r²SCAN", "program": "dft", "energy_above_hull_meV_per_atom": 40, "magnetic_order": "antiferromagnetic"}, "notes_on_the_results": {"notes": ["In the calculated order, spins are parallel out to 2.89 Å, and opposed in all of the Fe–Fe pairs at 3.69 Å and in none at 3.88 Å. The real crystal's pattern can be another.", "Spin–orbit coupling is added to the collinear state by second variation. In r²SCAN the spin moments within atomic spheres are Fe ±3.48, Pt2 ±0.27 μB.", "The easiest direction is c. Spins along b cost 1.45 meV per magnetic atom more, and along a, the hardest, 2.44. The barrier between the first two is K = 3.53 MJ/m³, to within about 0.28 from the k-points and how they are summed.", "In meV per magnetic atom, the energy along b less that along c is made of +1.27 from spin–orbit coupling in second variation with smearing, +0.23 from removing the smearing and −0.05 from the dipolar fields between the atoms (without a sample's shape). Half the change in each element's spin–orbit energy is Fe −0.07, Ir +1.31, Pt −0.17. That splits what two elements cause together equally between them, and would add up to the first part if second order were exact.", "Orbital moments are means over a site's atoms, projected on orthogonalised (Löwdin) atomic orbitals, in second variation, and positive where parallel to the atom's spin.", "The dipolar part is summed over the spin density of the run without spin–orbit coupling. It leaves out each atom's field on itself, taking an atom to be all the points that lie nearest to it.", "In its projected form, r²SCAN sees the spin density only along the direction that is being tested, so a tilt of the spins away from that direction has no exchange field.", "The finest k-mesh has 5,184 points. The directions' energies are summed on it by tetrahedra, which have no smearing but converge more slowly with the k-mesh. The density, the spin and orbital moments and the elements' shares have a Gaussian smearing of 0.1 eV. The PAW data and the cutoff, of 627 eV, are the defaults of the DFT code."]}, "run_times": {"this_property": ["r²SCAN single point (18 atoms, 192 k-points, spin-polarised): 39 s on 16 vCPUs (Intel Xeon).", "NumPy and SciPy, dipolar sum over the spin density: 9 s on 16 vCPUs (Intel Xeon).", "r²SCAN single point with force-theorem magnetic anisotropy, continued from the converged state, 3 runs (18 atoms, 192 k-points, spin-polarised): from 2.3 min to 18 min (5,184-point k-mesh for the non-self-consistent bands) on 16 vCPUs (Intel Xeon), summing to 28 min.", "Together these used 7.6 vCPU-hours."]}}